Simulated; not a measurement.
{"formula": "Ag4SF3", "space_group": "P2/c", "property": "plasma frequency and Fermi velocity", "method": {"name": "r²SCAN", "program": "The DFT code and BoltzTraP2 26.3.1", "known_error": "In our tests on 28 metals, its plasma frequencies missed the measured ones by 13% in the median and were mostly too high, most of all in the magnets Fe and FeSn, at 1.7 and 2.6 times the measured."}, "notes": ["BoltzTraP2 interpolated the bands from 267 irreducible k-points. The sums over the Fermi surface are at 300 K, without spin–orbit coupling. The plasma frequency is Drude's, unscreened. All electrons are taken to have one mean free path λ, which isn't calculated. Correlations that make electrons heavier are left out."], "structure": {"cell": {"a": 5.493, "b": 7.523, "c": 6.315, "beta": 110.99}, "sites": [["Ag", "4g", 0.2251, 0.128, 0.4841], ["Ag", "4g", 0.2799, 0.3627, 1.0099], ["S", "2e", 0, 0.388, 0.25], ["F", "2e", 0, 0.8686, 0.25], ["F", "2f", 0.5, 0.0818, 0.25], ["F", "2f", 0.5, 0.6555, 0.25]], "relaxed_in": "r²SCAN", "starting_structure": "a calculated one from the Alexandria database"}, "values": {"plasma_frequency_eV": 1.6, "rms_fermi_velocity_1e5_m_per_s": 1.83, "resistivity_times_mean_free_path_1e-16_ohm_m2": 37.7, "lowest_plasma_frequency_eV": 1.04, "highest_plasma_frequency_eV": 2.26, "resistivity_times_mean_free_path_along_best_axis_1e-16_ohm_m2": 20.8, "resistivity_times_mean_free_path_along_worst_axis_1e-16_ohm_m2": 74.2}, "ground_state": {"method": "r²SCAN", "program": "dft", "energy_above_hull_meV_per_atom": 39, "magnetic_order": "none"}, "notes_on_the_results": {"notes": ["The plasma frequency is 2.26 eV at 12° from c, 1.21 at 12° from the normal to the bc plane and 1.04 along b, with a root mean square of 1.60. On their own k-mesh, these sums have 0.44 states per eV and atom at the Fermi level.", "The resistivity times λ is 20.8 × 10⁻¹⁶ Ω m² at 14° from c, 55.6 at 14° from the normal to the bc plane and 74.2 along b, with a harmonic mean of 37.7."]}, "run_times": {"this_property": ["r²SCAN single point with band energies, 3 runs (16 atoms, 180 k-points): from 8 s (bands at 100 k-points) to 56 s (bands at 267 k-points) on 16 vCPUs, summing to 89 s.", "BoltzTraP2, band interpolation and Boltzmann transport, 2 runs (16 atoms, 4 bands): 2 s (100 irreducible k-points) and 2 s (267 irreducible k-points) on 4 vCPUs (Intel Xeon).", "Together these used 24 vCPU-minutes."]}}